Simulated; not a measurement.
{"formula": "Cs3KCu2P2", "space_group": "Pm", "property": "orbital make-up of the electronic states", "method": {"name": "r²SCAN+rVV10, with Löwdin's projections of the states", "program": "our DFT code", "known_error": "In our tests on 61 crystals, our DFT code and VASP agreed within 0.05 eV on a centre and 1 point on a share nine times in ten, but another choice of orbitals often changes a share by 10 to 60% of itself, and typically moves a centre by 0.1 eV, or by 0.3 for an early metal's d and 0.7 for a metal's p."}, "notes": ["Our DFT code projects the states on free atoms' orbitals, made orthogonal by Löwdin's method, and our own script averages over energy, so counts and shares are approximate.", "A shell's centre is the mean energy of the middle 80% of its filled states, over all its element's atoms, and its marks are the means around their 10% and 90% points. Its count includes its share of the bonds, so a formally empty shell has one too.", "Energies are from the valence-band top, and states are counted down to −12 eV, or −17 for Cs 5p, K 3p and P 3p. A shell may have gaps between its marks, so its centre is a mean and needn't be a level. Weight in a distant band can pull a mark far out, and the centre too.", "The shares of the highest filled and the lowest empty state are means over any states that are degenerate with them. Those within 0.3 eV can differ, since a flatter band nearby can outweigh that state.", "The empty d shell of Cs isn't projected on, so the other atoms' shares take in part of that weight.", "These states are calculated without spin–orbit coupling, which would split Cs 5p."], "caution": "Some of these results are doubtful; see the notes after them.", "values": {"filled_shells": {"Cs 5p": {"electrons_per_atom": 5.9, "centre_eV": -10.04, "lower_mark_eV": -10.8, "upper_mark_eV": -9.2}, "K 3p": {"electrons_per_atom": 6.0, "centre_eV": -15.47, "lower_mark_eV": -15.5, "upper_mark_eV": -15.4}, "Cu 3d": {"electrons_per_atom": 9.8, "centre_eV": -2.28, "lower_mark_eV": -3.2, "upper_mark_eV": -1.4}, "P 3p": {"electrons_per_atom": 4.6, "centre_eV": -1.77, "lower_mark_eV": -3.7, "upper_mark_eV": -0.4}}, "shares_within_0.3_eV_of_the_valence_band_top_percent": {"P 3p": 60, "Cu 3d": 24, "the rest": 16}, "shares_within_0.3_eV_of_the_conduction_band_bottom_percent": {"P 3p": 5, "Cu 3d": 1, "the rest": 94}, "shares_of_the_highest_filled_state_percent": {"P 3p": 64, "Cu 3d": 22, "the rest": 14}, "shares_of_the_lowest_empty_state_percent": {"P 3p": 5, "the rest": 95}}, "structure": {"cell": {"a": 6.188, "b": 6.039, "c": 6.971, "beta": 110.73}, "sites": [["Cs", "1a", 0, 0, 0], ["Cs", "1a", 0.3566, 0, 0.6801], ["Cs", "1b", 0.1039, 0.5, 0.3447], ["K", "1b", 0.7621, 0.5, 0.6584], ["Cu", "2c", 0.5543, 0.2451, 0.1825], ["P", "1a", 0.752, 0, 0.4148], ["P", "1b", 0.3843, 0.5, 0.9474]], "relaxed_in": "r²SCAN+rVV10", "starting_structure": "a calculated one from the Open Quantum Materials Database"}, "ground_state": {"method": "r²SCAN+rVV10", "program": "our DFT code", "energy_above_hull_meV_per_atom": 13, "magnetic_order": "none"}, "notes_on_the_results": {"notes": ["The highest energy at which Cs 5p holds most of the states is −9.06 eV, with no empty range between that and the next filled states. The highest energy at which K 3p holds most of the states is −15.41 eV, and the next band begins 4.35 eV above that.", "The rest of the states lies in shells that aren't named, such as most elements' outer s, or in no orbital, as between the atoms. At the conduction-band bottom it is so large that the named shells are a poor description. Most metals' empty p shells aren't projected on, so their neighbours' counts and shares take in part of that weight.", "The remaining notes are on the crystal's structure and ground state.", "The crystal's relaxation moved far from the starting structure.", "At its size, the gap in r²SCAN+rVV10 is typically 20 to 40% too narrow, by our tests, and can be under half the real one."]}, "run_times": {"this_property": ["Our DFT code, r²SCAN+rVV10 single point with density of states (8 atoms, 80 k-points, 810-point k-mesh for the density of states): 41 s on 16 vCPUs (Intel Xeon)."]}}